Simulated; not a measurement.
{"formula": "CsNO2", "space_group": "P3_121", "property": "point defect", "of": {"defect": "Cd on Cs's site"}, "method": {"name": "r²SCAN supercell at one k-point, searched from several starting structures in PBEsol, relaxed in VASP, given its energies by single points in our DFT code, corrected for its size, and set against HSE06's band edges", "program": "VASP 6.6.1 for the supercells' structures, with our DFT code for their energies, our DFT code for the band edges and the permittivity, and pydefect 0.10.1 for the correction", "known_error": "Twenty donors' levels were 0.15 eV from measured ones on average, but the seven deeper than 0.1 eV were 0.4 off and the worst 1.4; formation energies were 0.5 eV off for Schottky and Frenkel pairs, nearly all in halides, and a like calculation of neutral oxygen vacancies was 0.8 eV off. All those tests but the oxygen vacancies' had VASP's energies for the supercells, and not our DFT code's. The cells weren't relaxed again in our DFT code, which would usually change the energies only slightly."}, "notes": ["Charges from +1 to −1 were calculated, in a supercell of 48 atoms whose images lie 9.9 Å apart. There, at one mean-value k-point, away from Γ, VASP relaxed twelve defect structures with PBEsol, and then, with r²SCAN, the best at each charge that the defect held. A relaxation stops, often at its first step in the second functional, once it is predicted to gain under 4 meV more in the first or 8 meV in the second, and that gain is counted. One that runs out of steps may have up to 50 meV left. The size correction (after Kumagai and Oba) uses a static permittivity of 6.1 to 6.8 by axis.", "The remaining notes are on the crystal's structure and ground state.", "The gap in r²SCAN is typically 20 to 30% too narrow, by our tests."], "caution": "Some of these results are doubtful; see the notes after them.", "structure": {"cell": {"a": 5.934, "c": 7.889}, "sites": [["Cs", "3a", 0.303, 0, "1/3"], ["N", "3b", 0.3166, 0, "5/6"], ["O", "6c", 0.1087, 0.4847, 0.0524]], "relaxed_in": "r²SCAN", "starting_structure": "a calculated one from the Materials Project"}, "values": {"host_band_gap_eV": 4.29, "stable_charges": [1], "further_charges_may_be_stable": true, "transition_levels": [], "formation_energy_with_fermi_level_at_valence_band_top_eV": {"+1": 1.35}, "formation_energy_with_fermi_level_in_mid_gap_eV": 3.49, "growth_for_these_energies": {"chemical_potentials_from_elements_at_0_K_eV": {"Cd": -1.4, "Cs": -1.02}, "in_equilibrium_with": ["solid CsNO₃", "solid Cs₄CdO₃ (structure by analogy)", "solid Cs₃NO₄ from the Materials Project"]}}, "ground_state": {"method": "r²SCAN", "program": "our DFT code", "energy_above_hull_meV_per_atom": 0, "magnetic_order": "none"}, "notes_on_the_results": {"notes": ["Aligned by the mean electrostatic potential, HSE06's valence-band top lies 0.87 eV below r²SCAN's, and its conduction-band bottom 0.64 eV above r²SCAN's, whose gap is 2.79 eV with the supercell's settings. Unless it is said below, a deep level stays put while those edges move, so its depth changes by that edge's shift.", "The formation energies and levels are from single points in our DFT code with r²SCAN, at the same k-point, on the structures that VASP relaxed: the perfect cell's and the defect's at charges of +1, 0 and −1. The elements' energies are our DFT code's too, as the chemical potentials are. The structures, the spins, the orbitals that decide which states count and the relaxation that follows a capture are VASP's. So are r²SCAN's own gap and band edges above.", "At a charge of +1, it has 7 O at 2.28 to 2.86 Å and 2 N at 2.85 to 3.00 Å, where Cs had 8 O at 3.09 to 3.47 Å and 4 N at 3.45 to 3.76 Å (of which 2 N are now 4.20 to 4.48 Å away and 1 O is now 3.81 Å away), and lies 0.9 Å off the site, and 3 O atoms have moved 1.3 to 1.5 Å towards the defect's site. At a charge of −1, it has 8 O at 3.14 to 3.71 Å and 4 N at 3.64 to 3.90 Å, where Cs had 8 O at 3.09 to 3.47 Å and 4 N at 3.45 to 3.76 Å.", "By these energies the crystal can't form from N₂ and O₂ at 1000 K and 1 bar (−1.03 eV for N and −1.10 eV for O), so the growth that needs the least of those gases is taken, whether or not it is the best.", "The following capture's numbers are only for information, and aren't settled, since the energy of one of its two charges isn't. At a charge of −1 the defect can capture a hole from the valence-band top, which frees 2.38 eV. The atoms then move, by 10.4 amu^½ Å in mass-weighted distance, and give 1.44 eV to phonons, so the emission peaks at 0.94 eV. Of that relaxation, 0.44 eV is the correction for the cell's size, mostly for the ions' polarisation beyond it. The motion and its forces are only those within the cell. By the forces that set off that motion, the phonons' mean energy is 31 meV, and so the Huang–Rhys factor is 47. That makes the band 0.49 eV wide at half its height in the cold, and 0.68 eV at 300 K. The two states' parabolas cross 0.16 eV up, which is the classical barrier to capture without light. Any error in HSE06's gap passes into these energies. This capture is at the level (0/−1), 2.38 eV above the valence-band top and 1.91 eV below the conduction-band bottom. That isn't among the levels above, since the state at a charge of 0 misses being stable by 0.22 eV where it comes nearest. In that state, with one unpaired electron and 55% of the atoms' spin on one Cd, it has 5 O at 2.44 to 2.92 Å and 1 N at 3.16 Å, where Cs had 8 O at 3.09 to 3.47 Å and 4 N at 3.45 to 3.76 Å (of which 3 N are now 3.99 to 4.36 Å away and 3 O are now 3.61 to 4.24 Å away), and lies 0.8 Å off the site.", "At a charge of +1, 0 and −1 at least one starting structure didn't settle, or rearranged the whole cell, and is left out.", "At a charge of −1, but for the move of the conduction-band bottom to HSE06's, electrons are bound hardly more deeply than in the perfect crystal, if at all, and may lie on the host. So that charge isn't counted. Whether a charge more negative than +1 is stable isn't known, since that turns on an energy that this method can't give.", "These numbers aren't settled, and are only for information. With the Fermi level at the valence-band top, the formation energy came out at 4.17 eV at a charge of 0 and 6.55 eV at −1. Counted from the valence-band top, the runs put the level (+1/−1) at 2.60 eV.", "Only the nearest neighbours are listed, so longer bonds may be left out. HSE06 often makes so wide a gap too narrow, by a few tenths of an eV or, in the widest, by over 2 eV, so levels may lie further from one edge or both than is given, and one just inside the true gap may be missed. The edges' error also passes into the formation energies of charged states, and of those with a shallow or localised carrier."]}, "run_times": {"this_property": ["Our DFT code, r²SCAN single point (12 atoms, 36 k-points): 9 s on 4 vCPUs (Intel Xeon).", "Our DFT code, HSE06 single point with band energies (12 atoms, 36 k-points, bands at 3 k-points): 27 s on 16 vCPUs (AMD EPYC).", "Our DFT code, r²SCAN single point with band energies (12 atoms, 100 k-points, bands at 4 k-points): 20 s on 4 vCPUs (Intel Xeon).", "Our DFT code, r²SCAN DFPT Γ-point phonons, permittivity and Born charges with their ground state (12 atoms, 100 k-points, further k-points of its own for the field's response): 17 s on 16 vCPUs (AMD EPYC).", "pydefect, finite-size charge corrections, 12 runs: 2 to 3 s each on 4 vCPUs, summing to 28 s.", "Our DFT code, r²SCAN single point, 4 runs (48 atoms, 1 k-point): from 23 s to 60 s (spin-polarised) on 4 vCPUs (Intel Xeon), summing to 2.4 min.", "Its runs, timed or not, include those on the perfect crystal, and any on an element, but not those behind its hull of competing phases."]}}